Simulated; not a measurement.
{"formula": "La6SiTe5", "space_group": "C2/m", "property": "orbital make-up of the electronic states", "method": {"name": "r²SCAN+rVV10, with Löwdin's projections of the states", "program": "our DFT code", "known_error": "In our tests on 61 crystals, our DFT code and VASP agreed within 0.05 eV on a centre and 1 point on a share nine times in ten, but another choice of orbitals often changes a share by 10 to 60% of itself, and typically moves a centre by 0.1 eV, or by 0.3 for an early metal's d and 0.7 for a metal's p."}, "notes": ["Our DFT code projects the states on free atoms' orbitals, made orthogonal by Löwdin's method, and our own script averages over energy, so counts and shares are approximate.", "A shell's centre is the mean energy of the middle 80% of its filled states, over all its element's atoms, and its marks are the means around their 10% and 90% points. Its count includes its share of the bonds, so a formally empty shell has one too.", "Energies are from the Fermi level, and states are counted down to −12 eV, or −17 for La 5d, Si 3p, Te 5s and Te 5p. A shell may have gaps between its marks, so its centre is a mean and needn't be a level. Weight in a distant band can pull a mark far out, and the centre too.", "Densities of states are of both spins, and are converged to about 5%, except beside narrow peaks and in dips. Those at the Fermi level are averaged over about 0.1 eV, so beside a steep edge they take in its tail.", "The rest of the states lies in shells that aren't named, such as most elements' outer s, or in no orbital, as between the atoms. Most metals' empty p shells aren't projected on, so their neighbours' counts and shares take in part of that weight.", "The d shell of La is wide enough to take in part of the neighbours' states, so its weight in the filled states and at the Fermi level can be too high.", "The f shell of La is empty in the free atom, so its count is mixed in from other states, and its weight in the filled states and at the Fermi level depends much on the projection.", "These states are calculated without spin–orbit coupling, which would split Te 5p."], "values": {"filled_shells": {"La 5d": {"electrons_per_atom": 2.1, "centre_eV": null, "lower_mark_eV": null, "upper_mark_eV": -0.3}, "La 4f": {"electrons_per_atom": 0.2, "centre_eV": -2.11, "lower_mark_eV": -4.3, "upper_mark_eV": -0.1}, "Si 3p": {"electrons_per_atom": 3.0, "centre_eV": -1.68, "lower_mark_eV": -2.1, "upper_mark_eV": -1.5}, "Te 5s": {"electrons_per_atom": 1.6, "centre_eV": -12.07, "lower_mark_eV": -12.3, "upper_mark_eV": -11.9}, "Te 5p": {"electrons_per_atom": 4.4, "centre_eV": -3.8, "lower_mark_eV": -4.7, "upper_mark_eV": -3.0}}, "states_at_the_fermi_level_per_eV_per_atom": 0.52, "mean_states_per_eV_per_atom_in_ranges_from_the_fermi_level": {"−1.5 to 0 eV": 0.23, "−0.3 to 0 eV": 0.48, "0 to 0.3 eV": 0.54, "0 to 1.5 eV": 1.59}, "shares_at_the_fermi_level_percent": {"La 5d": 76, "La 4f": 12, "Te 5p": 5, "Si 3p": 1, "the rest": 5}, "states_at_the_fermi_level_per_eV_per_atom_of_its_element": {"La 5d": 0.79, "La 4f": 0.13, "Si 3p": 0.083, "Te 5s": 0.003, "Te 5p": 0.063}}, "structure": {"cell": {"a": 7.881, "b": 13.631, "c": 7.888, "beta": 109.33}, "sites": [["La", "4i", 0.2323, 0, 0.7608], ["La", "8j", 0.234, 0.1562, 0.2345], ["Si", "2a", 0, 0, 0], ["Te", "2d", 0, 0.5, 0.5], ["Te", "4g", 0, 0.3345, 0], ["Te", "4h", 0, 0.1736, 0.5]], "relaxed_in": "r²SCAN+rVV10", "starting_structure": "a calculated one from the Alexandria database"}, "ground_state": {"method": "r²SCAN+rVV10", "program": "our DFT code", "energy_above_hull_meV_per_atom": 0, "magnetic_order": "none"}, "notes_on_the_results": {"notes": ["Part of La 5d lies far down, among the s bands, which pull its lower mark down to −7.8 eV, and can pull its centre too, which comes out at −2.82 eV, so neither is given as a value.", "Within 1.5 eV of the Fermi level the density of states, per eV and atom and averaged over about 0.1 eV, is highest (7.75) at the upper end of that range. Unaveraged, it is under 0.002, as in a gap or a very light band, from about −1.47 to −1.27 eV."]}, "run_times": {"this_property": ["Our DFT code, r²SCAN+rVV10 single point with density of states (12 atoms, 180 k-points, 900-point k-mesh for the density of states): 82 s on 16 vCPUs (AMD EPYC)."]}}